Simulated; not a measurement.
{"material": "amorphous Si₀.₆La₀.₄O₁.₈ on monolayer WSe₂", "family": "amorphous insulators on monolayer channels", "design": {"channel": "WSe2", "host": "Si", "guest": "La", "share": 0.4, "nitrogen": 0}, "what": "one periodic stack of amorphous Si₀.₆La₀.₄O₁.₈ and monolayer WSe₂, with two interfaces", "formula": "La18W12H8O85Se24Si27", "method": "A stack is periodic, with one perfect trigonal prismatic sheet of 12 formula units between the two faces of a film of the insulator. The film was melted and quenched alone by the learned potential PET-MAD, with every mass set to 25 u, and four hydrogens on each face, which extra anions balance (two H₂O in an oxide). Restraints kept it within 21 Å, the anions apart, and each hydrogen on an anion near its face. That potential, with D3's dispersion, laid the sheet on the film and set the stack's height. Then r²SCAN+rVV10 relaxed its atoms for up to about eight steps at Γ, and r²SCAN at one other k-point lined up the sheet and the film's middle by the potentials at their atoms. The insulator's edges are medians over 6 cells of the glass alone, which PET-MAD quenched and r²SCAN relaxed. They are from PBE0 with 1/ε∞ of exact exchange, in one snapshot of PET-MAD's zero-point and 300 K vibrations. The sheet is cut from the 2H crystal, as r²SCAN+rVV10 relaxes that. Its edges are the free sheet's in HSE06, each moved as spin–orbit coupling moves r²SCAN's. The code is our DFT code, but for the crystal, the spin–orbit shifts and the glass's ε∞, which are VASP's.", "check_against_measurements": {"summary": "This method failed its check, against 20 barriers for holes by photoemission on MoS₂ and WS₂ of one or more layers. A change of insulator was 1.31 eV off (root mean square), where 0.5 was allowed and predicting no change gives 1.28. The values were 1.0 eV off, and the worst, one each of TiO₂ and ZnO, 2.5 eV. Three changes of channel on silica were 0.95 eV off, against 0.57. Six conduction edges by internal photoemission were from 0.4 eV too low to 1.4 eV too high. These figures are from before hydrogen was tethered to the anions in the melt. The channel's gap, which the barrier for electrons subtracts, is unchecked, as are the density, the permittivity and the bonds.", "properties": {}}, "caveats": ["The barriers rest on the dipoles of the film's faces, which the potential and the assumed amount of hydrogen set, and the standard errors leave that out. The potential feels no long-range field, and nothing keeps a film unpolarised. So a stack's barriers are for the film's middle, between faces whose own can differ by 2 eV. An insulator that is grown on a sheet may meet it quite differently, and its screening of the sheet's gap isn't included.", "A stack has a gap if r²SCAN gives it over 0.3 eV at its one k-point. The others are averaged in, and the mean is unsound if they are the majority.", "By our own rule, a cell is partly crystallised if its cations' strongest Bragg peak is over half a perfect crystal's. Glassy ones have 0.15 to 0.4 of it, and some lie between.", "The hybrid's gaps of these glasses can miss those of real films by about 2 eV either way. Silica's is 9.9 eV against a measured 8.9 (Afanas'ev and Stesmans, 2000).", "The quick quench leaves defects in some films, such as molecules of water, or silicon with under four anions."], "against_photoemission": "This very pair wasn't compared. In the check's SiO₂ on multilayer WSe₂, the insulator's conduction edge over the channel's valence edge is 0.41 eV below one group's measured value. This design may miss by another amount.", "this_stack": {"electron_barrier_ev": 2.361, "hole_barrier_ev": 3.23, "r2scan_gap_at_one_k_point_ev": 2.249}, "mean_of_all_stacks": {"electron_barrier_ev": 2.546, "hole_barrier_ev": 3.045, "percent_with_a_gap": 100.0}, "partly_crystallised": false, "strongest_bragg_peak_of_the_cations": 0.233, "closest_pair_across_without_hydrogen": {"atoms": "Se–O", "angstrom": 2.97}, "hydrogens_on_no_anion": 0, "oxygens_with_two_or_more_hydrogens": 0, "silicons_with_under_four_anions": 0, "quench_ps": 14.7, "structure_from_learned_potential": {"lattice_angstrom": [[11.424, 0.0, 0.0], [-5.712, 9.894, 0.0], [0.0, 0.0, 26.581]], "sites_fractional": [["W", 0.1617, 0.6821, 0.064], ["Se", 0.8269, 0.3486, 0.0016], ["Se", 0.8273, 0.3481, 0.1271], ["W", 0.327, 0.0148, 0.0639], ["Se", 0.9942, 0.6808, 0.0014], ["Se", 0.9951, 0.6835, 0.1255], ["W", 0.16, 0.1803, 0.0642], ["Se", 0.8271, 0.8482, 0.0006], ["Se", 0.8276, 0.8496, 0.1253], ["W", 0.3274, 0.5164, 0.0647], ["Se", 0.9946, 0.1825, 0.0015], ["Se", 0.9933, 0.1829, 0.1252], ["W", 0.4943, 0.8486, 0.064], ["Se", 0.1613, 0.5155, 0.0014], ["Se", 0.1602, 0.5154, 0.1272], ["W", 0.4951, 0.3484, 0.0648], ["Se", 0.1617, 0.0157, 0.0006], ["Se", 0.1605, 0.0146, 0.1265], ["W", 0.6612, 0.6812, 0.0635], ["Se", 0.3267, 0.3493, 0.0035], ["Se", 0.3267, 0.3476, 0.1269], ["W", 0.8267, 0.0153, 0.0632], ["Se", 0.4939, 0.6816, 0.0013], ["Se", 0.4957, 0.6822, 0.1264], ["W", 0.6607, 0.1817, 0.0641], ["Se", 0.3278, 0.8484, 0.0014], ["Se", 0.328, 0.849, 0.1264], ["W", 0.8272, 0.5145, 0.0644], ["Se", 0.4943, 0.182, 0.0016], ["Se", 0.4936, 0.1806, 0.1268], ["W", 0.9948, 0.8496, 0.0632], ["Se", 0.6616, 0.5146, 0.0019], ["Se", 0.6611, 0.5156, 0.1271], ["W", 0.9939, 0.3499, 0.0638], ["Se", 0.6601, 0.015, 0.0008], ["Se", 0.6611, 0.0149, 0.1265], ["O", 0.9683, 0.6381, 0.2449], ["Si", 0.3579, 0.4441, 0.6059], ["Si", 0.5962, 0.7354, 0.4833], ["O", 0.5498, 0.2849, 0.6635], ["O", 0.0718, 0.8832, 0.2885], ["La", 0.4639, 0.6849, 0.7151], ["Si", 0.3582, 0.1967, 0.2911], ["O", 0.8673, 0.1229, 0.6828], ["O", 0.0961, 0.3094, 0.2581], ["La", 0.719, 0.6812, 0.3862], ["Si", 0.0358, 0.0516, 0.5593], ["Si", 0.9701, 0.6502, 0.7226], ["O", 0.7611, 0.0217, 0.2708], ["O", 0.7674, 0.7346, 0.5993], ["Si", 0.6188, 0.7103, 0.594], ["O", 0.3836, 0.3291, 0.3219], ["O", 0.9287, 0.3059, 0.8903], ["La", 0.0363, 0.4643, 0.2812], ["Si", 0.0046, 0.5222, 0.8084], ["La", 0.6603, 0.3838, 0.7365], ["Si", 0.8371, 0.8079, 0.7462], ["O", 0.3588, 0.8041, 0.5376], ["O", 0.3861, 0.0161, 0.8067], ["O", 0.393, 0.0736, 0.5794], ["O", 0.1364, 0.1883, 0.5311], ["O", 0.6077, 0.6281, 0.8708], ["Si", 0.2134, 0.3433, 0.512], ["O", 0.5202, 0.544, 0.5914], ["O", 0.1205, 0.1811, 0.6867], ["O", 0.9318, 0.8666, 0.7964], ["O", 0.4994, 0.8679, 0.7719], ["O", 0.2579, 0.6475, 0.2865], ["O", 0.7225, 0.1127, 0.5983], ["O", 0.8059, 0.4812, 0.5714], ["O", 0.9119, 0.5073, 0.6954], ["La", 0.9373, 0.7024, 0.5782], ["O", 0.2446, 0.6813, 0.6802], ["O", 0.0068, 0.1054, 0.3191], ["O", 0.6916, 0.7891, 0.7583], ["O", 0.1095, 0.3705, 0.4808], ["O", 0.8197, 0.1418, 0.3584], ["O", 0.1946, 0.8238, 0.6075], ["O", 0.043, 0.6571, 0.7759], ["La", 0.344, 0.1655, 0.8397], ["Si", 0.5387, 0.4732, 0.8567], ["O", 0.3484, 0.3642, 0.4833], ["O", 0.7685, 0.878, 0.3423], ["Si", 0.5011, 0.4365, 0.463], ["O", 0.1893, 0.8866, 0.5163], ["O", 0.0782, 0.7818, 0.6902], ["O", 0.6243, 0.2505, 0.3914], ["Si", 0.2208, 0.7565, 0.5073], ["O", 0.7729, 0.5125, 0.4203], ["La", 0.0336, 0.2766, 0.3985], ["Si", 0.0855, 0.1653, 0.264], ["O", 0.0507, 0.4897, 0.3674], ["O", 0.9769, 0.0729, 0.4386], ["La", 0.3268, 0.6838, 0.379], ["Si", 0.2156, 0.9104, 0.3115], ["O", 0.476, 0.8624, 0.3175], ["Si", 0.5233, 0.014, 0.7939], ["O", 0.4833, 0.3628, 0.9047], ["O", 0.9694, 0.1067, 0.7699], ["O", 0.5718, 0.3472, 0.4776], ["Si", 0.9362, 0.741, 0.2792], ["O", 0.3926, 0.4204, 0.827], ["La", 0.105, 0.4288, 0.6931], ["O", 0.3559, 0.9526, 0.6781], ["O", 0.3528, 0.3006, 0.6078], ["O", 0.7943, 0.3323, 0.2775], ["La", 0.5021, 0.9294, 0.5992], ["O", 0.1305, 0.0045, 0.5912], ["Si", 0.977, 0.0163, 0.8193], ["Si", 0.9135, 0.9245, 0.4601], ["O", 0.5982, 0.5893, 0.4854], ["O", 0.9558, 0.9256, 0.5205], ["Si", 0.3828, 0.4103, 0.7644], ["O", 0.1222, 0.0846, 0.8438], ["Si", 0.9741, 0.0827, 0.7085], ["O", 0.9292, 0.0656, 0.5943], ["O", 0.9374, 0.8139, 0.4309], ["O", 0.6112, 0.408, 0.8244], ["La", 0.6185, 0.7874, 0.2667], ["O", 0.8425, 0.7838, 0.2447], ["O", 0.8682, 0.6609, 0.3296], ["Si", 0.2249, 0.8079, 0.6686], ["La", 0.6334, 0.8292, 0.8409], ["O", 0.9166, 0.9208, 0.702], ["O", 0.4945, 0.2154, 0.2682], ["O", 0.2966, 0.8937, 0.2634], ["O", 0.0735, 0.5649, 0.863], ["O", 0.3198, 0.4982, 0.654], ["O", 0.3538, 0.2544, 0.7557], ["La", 0.8319, 0.2021, 0.8178], ["La", 0.6159, 0.1415, 0.3192], ["O", 0.4582, 0.8049, 0.2231], ["O", 0.1911, 0.8026, 0.3543], ["O", 0.8367, 0.6688, 0.731], ["O", 0.5105, 0.6026, 0.3297], ["O", 0.3025, 0.0662, 0.3303], ["O", 0.8352, 0.432, 0.8127], ["O", 0.2231, 0.7267, 0.4487], ["Si", 0.3666, 0.8006, 0.2695], ["La", 0.5741, 0.3348, 0.5818], ["Si", 0.4084, 0.4552, 0.3545], ["Si", 0.2396, 0.9586, 0.5706], ["O", 0.9742, 0.3132, 0.6146], ["La", 0.3137, 0.1478, 0.6751], ["La", 0.0088, 0.6529, 0.406], ["O", 0.5926, 0.7753, 0.542], ["O", 0.0212, 0.4102, 0.7771], ["O", 0.5256, 0.5076, 0.7368], ["O", 0.7977, 0.3249, 0.4701], ["Si", 0.8384, 0.035, 0.3243], ["O", 0.5681, 0.7772, 0.6364], ["O", 0.0748, 0.6304, 0.5278], ["O", 0.9791, 0.0504, 0.2231], ["O", 0.2712, 0.4445, 0.3744], ["O", 0.2639, 0.4455, 0.5595], ["O", 0.8532, 0.0054, 0.8525], ["O", 0.6286, 0.1577, 0.765], ["O", 0.4887, 0.7169, 0.4423], ["O", 0.7447, 0.845, 0.461], ["O", 0.2828, 0.4658, 0.7501], ["Si", 0.6955, 0.3534, 0.4367], ["O", 0.6117, 0.0239, 0.8455], ["O", 0.226, 0.1641, 0.2563], ["Si", 0.8683, 0.1537, 0.6217], ["O", 0.5017, 0.4556, 0.4028], ["La", 0.9433, 0.3967, 0.5355], ["H", 0.8939, 0.0514, 0.2268], ["H", 0.9871, 0.6631, 0.2094], ["H", 0.7441, 0.3691, 0.2613], ["H", 0.9016, 0.8798, 0.2339], ["H", 0.767, 0.4457, 0.8312], ["H", 0.9512, 0.2607, 0.9158], ["H", 0.4374, 0.3791, 0.9323], ["H", 0.0381, 0.481, 0.8831]]}, "structure_after_r2scan": {"lattice_angstrom": [[11.424, 0.0, 0.0], [-5.712, 9.894, 0.0], [0.0, 0.0, 26.581]], "sites_fractional": [["W", 0.1363, 0.6964, 0.0636], ["Se", 0.8008, 0.3619, 0.0008], ["Se", 0.8016, 0.3622, 0.1272], ["W", 0.301, 0.0277, 0.0641], ["Se", 0.9679, 0.6956, 0.0011], ["Se", 0.9691, 0.697, 0.1255], ["W", 0.1339, 0.1939, 0.0646], ["Se", 0.8011, 0.8626, 0.0007], ["Se", 0.8001, 0.8625, 0.1263], ["W", 0.3004, 0.5284, 0.0641], ["Se", 0.9678, 0.195, 0.0017], ["Se", 0.9669, 0.1966, 0.1263], ["W", 0.4681, 0.8624, 0.064], ["Se", 0.1348, 0.5292, 0.0008], ["Se", 0.1341, 0.5292, 0.127], ["W", 0.4683, 0.3622, 0.0645], ["Se", 0.1354, 0.0293, 0.0009], ["Se", 0.1355, 0.028, 0.127], ["W", 0.6351, 0.6947, 0.0634], ["Se", 0.2994, 0.3614, 0.0023], ["Se", 0.3007, 0.3617, 0.1273], ["W", 0.7999, 0.0289, 0.0638], ["Se", 0.4677, 0.695, 0.0009], ["Se", 0.4685, 0.6944, 0.1259], ["W", 0.6352, 0.1954, 0.0643], ["Se", 0.3022, 0.8626, 0.0007], ["Se", 0.3022, 0.862, 0.1272], ["W", 0.801, 0.5279, 0.0641], ["Se", 0.4683, 0.1947, 0.0019], ["Se", 0.4676, 0.1948, 0.1273], ["W", 0.9686, 0.8639, 0.0637], ["Se", 0.6358, 0.5285, 0.0014], ["Se", 0.635, 0.5291, 0.1272], ["W", 0.9676, 0.3632, 0.0636], ["Se", 0.6342, 0.0291, 0.0009], ["Se", 0.6339, 0.0283, 0.1273], ["O", 0.9809, 0.6334, 0.2456], ["Si", 0.366, 0.4451, 0.6026], ["Si", 0.6064, 0.7382, 0.4805], ["O", 0.5468, 0.2777, 0.6633], ["O", 0.07, 0.8739, 0.291], ["La", 0.4757, 0.6906, 0.7143], ["Si", 0.3639, 0.1861, 0.2913], ["O", 0.86, 0.1009, 0.6806], ["O", 0.1124, 0.3041, 0.255], ["La", 0.7258, 0.6752, 0.3859], ["Si", 0.0554, 0.0481, 0.5579], ["Si", 0.9557, 0.6243, 0.7169], ["O", 0.7741, 0.0245, 0.273], ["O", 0.7788, 0.7363, 0.5981], ["Si", 0.6302, 0.7102, 0.5921], ["O", 0.3888, 0.3243, 0.318], ["O", 0.9578, 0.3271, 0.892], ["La", 0.0555, 0.4598, 0.2804], ["Si", 0.0124, 0.5211, 0.8043], ["La", 0.6555, 0.3664, 0.7387], ["Si", 0.848, 0.8069, 0.7472], ["O", 0.3636, 0.7792, 0.5325], ["O", 0.3973, 0.0137, 0.8152], ["O", 0.4161, 0.0713, 0.5744], ["O", 0.1555, 0.1849, 0.5294], ["O", 0.6228, 0.6275, 0.8742], ["Si", 0.2078, 0.338, 0.5108], ["O", 0.5283, 0.5458, 0.5883], ["O", 0.1185, 0.1936, 0.6916], ["O", 0.9326, 0.862, 0.7999], ["O", 0.5072, 0.8667, 0.7737], ["O", 0.2737, 0.6523, 0.2856], ["O", 0.7462, 0.1106, 0.5908], ["O", 0.8127, 0.4812, 0.5779], ["O", 0.8798, 0.4711, 0.6989], ["La", 0.9515, 0.7024, 0.5821], ["O", 0.2682, 0.6964, 0.6849], ["O", 0.0211, 0.1019, 0.3172], ["O", 0.7027, 0.7918, 0.756], ["O", 0.0872, 0.3487, 0.4842], ["O", 0.8412, 0.1405, 0.3615], ["O", 0.2384, 0.8336, 0.6088], ["O", 0.0505, 0.6471, 0.7658], ["La", 0.3493, 0.1654, 0.841], ["Si", 0.5466, 0.4723, 0.8599], ["O", 0.3283, 0.3715, 0.4704], ["O", 0.782, 0.8754, 0.3423], ["Si", 0.4869, 0.4337, 0.4589], ["O", 0.2007, 0.874, 0.5179], ["O", 0.0528, 0.7264, 0.6722], ["O", 0.6276, 0.2419, 0.3972], ["Si", 0.2198, 0.7369, 0.5078], ["O", 0.7721, 0.4998, 0.4287], ["La", 0.0597, 0.2713, 0.3977], ["Si", 0.0973, 0.1584, 0.2614], ["O", 0.0584, 0.4775, 0.3672], ["O", 0.9945, 0.0642, 0.4367], ["La", 0.3334, 0.6854, 0.3785], ["Si", 0.2155, 0.9045, 0.3134], ["O", 0.4845, 0.869, 0.3191], ["Si", 0.5311, 0.0096, 0.7986], ["O", 0.4734, 0.3611, 0.9073], ["O", 0.9599, 0.098, 0.7719], ["O", 0.5444, 0.337, 0.4774], ["Si", 0.9387, 0.7297, 0.2794], ["O", 0.4069, 0.4313, 0.8275], ["La", 0.1178, 0.4249, 0.6947], ["O", 0.2957, 0.9523, 0.6948], ["O", 0.3602, 0.3012, 0.6037], ["O", 0.8128, 0.3326, 0.2784], ["La", 0.522, 0.922, 0.585], ["O", 0.1511, 0.0017, 0.5902], ["Si", 0.9786, 0.0137, 0.8215], ["Si", 0.9294, 0.9163, 0.4589], ["O", 0.5871, 0.5839, 0.4825], ["O", 0.9731, 0.9217, 0.5195], ["Si", 0.3965, 0.417, 0.7656], ["O", 0.1271, 0.0888, 0.8432], ["Si", 0.9733, 0.0793, 0.711], ["O", 0.9536, 0.0628, 0.5952], ["O", 0.9482, 0.8028, 0.4298], ["O", 0.6147, 0.3991, 0.8297], ["La", 0.629, 0.7918, 0.2659], ["O", 0.8457, 0.7715, 0.2435], ["O", 0.8669, 0.6449, 0.3286], ["Si", 0.2234, 0.805, 0.6711], ["La", 0.6432, 0.824, 0.8406], ["O", 0.9391, 0.9229, 0.7046], ["O", 0.5018, 0.2011, 0.2717], ["O", 0.298, 0.8923, 0.2649], ["O", 0.0928, 0.5802, 0.8562], ["O", 0.3283, 0.4961, 0.6519], ["O", 0.363, 0.2594, 0.7573], ["La", 0.8393, 0.204, 0.8247], ["La", 0.6356, 0.1456, 0.3231], ["O", 0.4737, 0.8209, 0.2241], ["O", 0.1934, 0.7946, 0.3553], ["O", 0.8421, 0.6667, 0.7306], ["O", 0.5287, 0.6018, 0.3247], ["O", 0.2985, 0.0605, 0.3326], ["O", 0.8445, 0.4357, 0.8129], ["O", 0.2118, 0.702, 0.4491], ["Si", 0.378, 0.8085, 0.2703], ["La", 0.5811, 0.329, 0.5811], ["Si", 0.4201, 0.4558, 0.3484], ["Si", 0.261, 0.9561, 0.5701], ["O", 0.9881, 0.3061, 0.6171], ["La", 0.3098, 0.1569, 0.6761], ["La", 0.0045, 0.632, 0.4047], ["O", 0.6085, 0.7799, 0.5397], ["O", 0.0245, 0.4015, 0.7769], ["O", 0.5379, 0.5102, 0.7371], ["O", 0.7484, 0.2992, 0.4892], ["Si", 0.854, 0.0332, 0.3254], ["O", 0.5774, 0.7782, 0.6333], ["O", 0.0779, 0.6166, 0.5325], ["O", 0.9877, 0.0449, 0.2209], ["O", 0.2846, 0.451, 0.3672], ["O", 0.2715, 0.4452, 0.5562], ["O", 0.8603, 0.0059, 0.8569], ["O", 0.6342, 0.1528, 0.7692], ["O", 0.5066, 0.7347, 0.4388], ["O", 0.7602, 0.8379, 0.4602], ["O", 0.2968, 0.4726, 0.75], ["Si", 0.6783, 0.3408, 0.4447], ["O", 0.6223, 0.018, 0.8488], ["O", 0.2356, 0.1522, 0.2537], ["Si", 0.883, 0.1449, 0.6206], ["O", 0.5068, 0.4538, 0.3987], ["La", 0.929, 0.3789, 0.5407], ["H", 0.9048, 0.05, 0.2244], ["H", 0.9999, 0.6623, 0.2107], ["H", 0.7644, 0.366, 0.2591], ["H", 0.9051, 0.8661, 0.2319], ["H", 0.7769, 0.4483, 0.8325], ["H", 0.0021, 0.2909, 0.9125], ["H", 0.4181, 0.3796, 0.9299], ["H", 0.0643, 0.5021, 0.8789]]}, "definitions": "The barrier for holes is the channel's valence edge less the insulator's, and that for electrons is the insulator's conduction edge less the channel's. By our own rule, the glass's valence edge passes over one filled level for every 20 anions, which in oxides usually puts it 0.2 to 0.7 eV under the highest, and with nitrogen can put it further. Its conduction edge passes over up to as many empty levels that are spread over fewer than ten atoms.", "run_times": ["r²SCAN and HSE06 on the channel in our DFT code, 2 runs (3 to 12 atoms): 24 to 45 s each on 16 vCPUs (AMD EPYC, Intel Xeon).", "melt, quench and vibrations of the glass with PET-MAD, 6 runs (112 atoms): 1,949 to 2,708 s each on 4 vCPUs (AMD EPYC).", "r²SCAN relaxation of the glass in our DFT code, 6 runs (112 atoms): 209 to 543 s each on 16 vCPUs (AMD EPYC).", "levels of the glass in our DFT code, once with HSE06 and twice with dielectric-dependent PBE0, 6 runs (112 atoms): 307 to 638 s each on 16 vCPUs (AMD EPYC).", "melt and quench of the film with PET-MAD, 16 runs (138 atoms): 1,611 to 3,012 s each on 4 vCPUs (AMD EPYC).", "relaxation of the sheet on the film with PET-MAD and D3, 16 runs (174 atoms): 402 to 832 s each on 4 vCPUs (AMD EPYC).", "r²SCAN+rVV10 relaxation of the stack in our DFT code, 16 runs (174 atoms): 75 to 143 s each on 16 vCPUs (AMD EPYC, Intel Xeon)."]}